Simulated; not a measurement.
{"formula": "SmPd2Ge", "space_group": "Pnma", "property": "electric field gradients and quadrupole couplings", "method": {"name": "r²SCAN", "program": "our DFT code", "known_error": "In our tests on 74 crystals, 83 quadrupole couplings of various elements lay typically 10% from the measured ones, and within 25% four times in five, though small ones can be far off."}, "notes": ["The gradients are for atoms at rest. Vzz is the tensor's principal value of largest size. A coupling is the size of eQVzz/h, for the isotope's tabulated quadrupole moment Q (Stone, IAEA, INDC(NDS)-0833, 2021).", "The gradient at Pd is what is left of large parts that cancel. In our repeats of gradients over 0.3 × 10²¹ V/m² that passed our other checks, our DFT code's and VASP's sizes differed by over a quarter at 3 of 36 sites of Pd and 12 of 55 of Pt.", "In our tests on five metals of lanthanides with 4f in the core, each relaxed in both codes, our DFT code's and VASP's gradients at atoms other than the lanthanide and Pt differed by up to a quarter, and small ones and their asymmetries by more.", "Any hyperfine field from the 4f moments of Sm is left out.", "The remaining notes are on the crystal's structure and ground state.", "Sm is calculated as trivalent, with its 4f electrons held in the core, so their moment and levels are left out. Its PAW file is pslibrary's, regenerated with an added f projector that was set by agreement with VASP."], "caution": "Some of these results are doubtful; see the notes after them.", "structure": {"cell": {"a": 7.531, "b": 7.036, "c": 5.66}, "sites": [["Sm", "4c", 0.0318, 0.25, 0.1486], ["Pd", "8d", 0.1788, 0.0519, 0.5885], ["Ge", "4c", 0.3784, 0.25, 0.8508]], "relaxed_in": "r²SCAN", "starting_structure": "a calculated one from the Materials Project"}, "values": {"sites": {"Sm": {"Vzz_1e21_V_per_m2": null}, "Pd": {"Vzz_1e21_V_per_m2": -6.37, "asymmetry": 0.6, "isotope": "105Pd", "quadrupole_coupling_size_MHz": 102, "highest_NQR_line_MHz": 28.7}, "Ge": {"Vzz_1e21_V_per_m2": 5.06, "asymmetry": 0.88, "Vzz_axis": "at 59° to its shortest bond (to Pd)", "isotope": "73Ge", "quadrupole_coupling_size_MHz": 24.0, "highest_NQR_line_MHz": 3.74}}}, "ground_state": {"method": "r²SCAN", "program": "our DFT code", "energy_above_hull_meV_per_atom": 0, "magnetic_order_without_4f_moments": "none"}, "notes_on_the_results": {"notes": ["In 10²¹ V/m², Vzz comes out as +7.92 (asymmetry 0.59) at Sm. That isn't given as a value, since the 4f electrons are frozen as a round shell, which leaves out their own gradient.", "By Löwdin's projections, Ge's p orbital along the axis of Vzz holds 0.99 electrons, and the two across it 1.07 each on average. These counts move charge from anions to cations, so they compare only between sites with like neighbours, and to about 0.03 electron. In our tests an imbalance of under 0.2 electron followed the gradient poorly.", "At Pd, a coarser mesh of k-points may change the gradient by up to a quarter, or by 0.04 × 10²¹ V/m² where it is small.", "Where the asymmetry is near 1, Vzz's sign and axis say little."]}, "run_times": {"this_property": ["Our DFT code, r²SCAN single point with electric field gradients, 2 runs (16 atoms): 18 s (300 k-points) and 31 s (672 k-points) on 16 vCPUs (AMD EPYC).", "Our DFT code, r²SCAN single point (16 atoms, 300 k-points): 28 s on 16 vCPUs (AMD EPYC).", "Together these used 21 vCPU-minutes."]}}